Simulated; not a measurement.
{"formula": "Cs3Rb2AuBi2", "space_group": "R-3m", "property": "refractive index and optical absorption", "method": {"name": "r²SCAN with spin–orbit coupling, by independent particles, with the shift that would give HSE06's gap without the coupling, and without excitons, local fields or phonons", "program": "dft", "known_error": "In our tests it missed 15 measured gaps of compounds of Tl, Pb or Bi by 0.4 eV on average, mostly too low, and eight refractive indices were 4% too high."}, "notes": ["Each transition is smeared by 0.1 eV, which limits how well an onset is placed.", "The remaining notes are on the crystal's structure and ground state.", "Without spin–orbit coupling, the gap in r²SCAN+rVV10 of a compound of Pb, Bi or Po can be far wider than the real one, as it is in PbTe and Bi₂Te₃.", "With spin–orbit coupling a gap in r²SCAN+rVV10 is usually too narrow, so it needn't be nearer the real one than the gap without."], "caution": "Some of these results are doubtful; see the notes after them.", "values": {"refractive_index_at_long_wavelengths": 2.8, "electronic_permittivity": 7.84, "refractive_index_at_589_nm": 3.41, "refractive_index_at_589_nm_by_polarisation": {"across c": 3.06, "along c": 4.05}, "birefringence_at_long_wavelengths": 0.569, "birefringence_at_589_nm": 0.999, "abbe_number": null, "onset_of_direct_absorption_at_1_per_μm_eV": 1.26, "onset_above_band_gap_eV": 0.52, "onset_of_direct_absorption_at_10_per_μm_eV": 1.66, "direct_absorption_at_589_nm_per_μm": 24, "efficiency_of_an_ideal_solar_cell_0.5_μm_thick_by_direct_absorption_percent": 16.1}, "structure": {"cell": {"a": 6.353, "c": 29.999}, "sites": [["Cs", "3a", 0, 0, 0], ["Cs", "6c", 0, 0, 0.1396], ["Rb", "6c", 0, 0, 0.2839], ["Au", "3b", 0, 0, 0.5], ["Bi", "6c", 0, 0, 0.4086]], "relaxed_in": "r²SCAN+rVV10", "starting_structure": "a guess, made by putting other elements into another crystal's structure, and relaxing or resizing it with learned potentials"}, "ground_state": {"method": "r²SCAN+rVV10", "program": "dft", "energy_above_hull_meV_per_atom": 0, "magnetic_order": "none"}, "notes_on_the_results": {"notes": ["Every transition is moved up by 0.10 eV, which without the coupling would make the least direct gap 1.46 eV, as in HSE06. The coupling narrows r²SCAN's least direct gap by 0.35 eV, to 1.01 eV, which the shift makes 1.11 eV. It narrows r²SCAN's band gap by 0.36 eV, and the same change turns the 1.10 eV in HSE06 into 0.74 eV.", "Some polarisation reaches 1 per μm at 1.22 eV, and at 1.33 eV all of them do, a spread of 0.11 eV. By axis, it is first reached at 1.22 eV across c and 1.33 eV along c.", "Up to 8 eV, the mean ε₂, smoothed by 0.1 eV, has peaks of 12 at 2.7 eV and 4.7 at 4.9 eV.", "Light of 589 nm lies above the direct gap, so the index there is the real part of a complex one, which we haven't tested and which can change fast with the wavelength. The mean index rises by 0.0041 from 656 to 486 nm, for an Abbe number of 585.4, which doesn't count, since the crystal absorbs at or near those wavelengths.", "Sunlight (AM1.5G) offers 58.4 mA/cm² above the band gap of 0.74 eV, of which a film 500 nm thick on a mirror, with no reflection at its front, absorbs 38.8 by direct transitions. With only the radiative loss of a perfect absorber with that gap, a film's efficiency would be 16.1%. With so indirect a gap a real film also absorbs with a phonon's help, as silicon does, and could be far more efficient.", "Without the coupling, by the same functional and shift, absorption would reach 1 per μm at 1.63 eV, which is 0.53 eV above its band gap of 1.10 eV; at 589 nm the absorption would be 18 per μm and the index 3.91; a film's efficiency would be 18.9%."]}, "run_times": {"this_property": ["r²SCAN single point, 2 runs (8 atoms): 11 s (36 k-points) and 20 s (108 k-points) on 4 vCPUs (Intel Xeon).", "r²SCAN single point with band energies, 2 runs (8 atoms, 36 k-points): 21 s (bands at 19 k-points) and 27 s (bands at 40 k-points) on 4 vCPUs (Intel Xeon).", "HSE06 single point with band energies (8 atoms, 49 k-points, bands at 4 k-points): 22 s on 16 vCPUs (Intel Xeon).", "r²SCAN+SOC single point with band energies (8 atoms, 36 k-points, with a search for the band edges over many further k-points): 9 s on 16 vCPUs (AMD EPYC).", "r²SCAN+SOC single point with independent-particle optics (8 atoms, 108 k-points, 2,916-point k-mesh for the optics, 210 bands): 3.4 min on 16 vCPUs (AMD EPYC).", "r²SCAN single point with independent-particle optics (8 atoms, 108 k-points, 2,916-point k-mesh for the optics, 105 bands): 31 s on 16 vCPUs (AMD EPYC).", "r²SCAN single point with independent-particle optics (8 atoms, 49 k-points, 105 bands, k·p interpolation between the k-points): 56 s on 4 vCPUs (Intel Xeon).", "Together these used 80 vCPU-minutes."]}}